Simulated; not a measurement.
{"reaction": "Pd(PF3)2 → Pd(PF3) + PF3", "what": "Loss of PF3 from bis(trifluorophosphine)palladium as a neutral molecule, in the gas", "ligands": {"PF3": "trifluorophosphine"}, "about": "Each species is calculated as one uncharged molecule in vacuum, in its lowest form found, whatever its form in a real solid, liquid or vapour. Molecules are chosen to fill series, and some have never been made.", "series": ["Loss of PF3 from M(PF3)2 as a neutral molecule, in the gas", "Loss of L from PdL2 as a neutral molecule, in the gas", "Loss of PF3 from Pd(PF3)ₙ as a neutral molecule, in the gas"], "method": {"program": "The DFT code, in Gaussian basis sets, with all electrons and scalar relativity (X2C).", "structures": "Shapes, conformers and spins were searched with the learned potential OrbMol-v2. The lowest few of each spin were then relaxed in PBE0-D3(BJ), which also gave the harmonic vibrations. That used x2c-TZVPPall on C and H, and the energies' basis on other atoms.", "energies": "Single points on those structures, each with a search for lower electronic states, in x2c-TZVPPall (quadruple zeta from K on) with added diffuse functions, and with no counterpoise correction. Open shells are unrestricted, and so is a singlet where that lowers it. Each species has the spin that is lowest in ωB97M-V, which is the main method. ωB97M(2) is a double hybrid. Its second-order term can fail badly for a partly filled d shell, above all in the first row.", "CCSD(T)": "On restricted Hartree–Fock orbitals, in x2c-TZVPPall, plus MP2's change on going to x2c-QZVPPall with added diffuse functions. Hf to Hg instead have cc-pwCVTZ-PP and cc-pwCVQZ-PP, with core potentials. The valence is correlated, with any shells just under it, and the rest is frozen. It isn't extrapolated to a complete basis.", "thermal_terms": "An ideal gas at 1 bar, of rigid rotors with PBE0-D3(BJ)'s unscaled harmonic vibrations. The entropy of modes under about 100 cm⁻¹ is damped by Grimme's formula. Only one conformer counts, so entropies and free energies of floppy molecules are rough. All the methods share these terms, and the spin–orbit shift.", "charges_and_bond_orders": "Intrinsic charges and spin populations come from the DFT code's own form of intrinsic atomic orbitals, and bond orders are Wiberg–Mayer indices in similar orbitals.", "spin_orbit_coupling": "Its shift is that of self-consistent two-component PBE0, in a triple-zeta basis with spin–orbit core potentials on heavy atoms. A light degenerate radical has its first-order lowering instead, and a free F, Cl or Br atom has its hydride's shift plus that lowering (an atom's from the DFT code's built-in PBE atom)."}, "check_against_measurements": "This reaction counts as unchecked, as the check had too few cases like it. On 25 measured binding enthalpies of neutral ligands (mostly CO on transition metals, and amines and ethers on group 13), ωB97M-V is off by a mean of 13 kJ/mol (12%), and misses the marks that were set beforehand.", "check_of_the_search": "Of 139 random reactions that were searched again, with 2.5 times the effort and other random starts, 0 of 263 species and 2 of 32 saddles came out over 4 kJ/mol lower. The largest fall in a barrier was 41 kJ/mol (13%). The reaction enthalpies moved by a mean of 0.1 kJ/mol (0.04%). That leaves out 1 whose repeat hadn't ended.", "products_less_reactants": {"enthalpy_at_298_K_kJ_per_mol": {"ωB97M-V": 111.1, "PBE0-D3(BJ)": 127.0, "r²SCAN-D4": 139.7, "ωB97M(2)": 126.4, "CCSD(T)": 122.4}, "agreement": "The 5 values agree on its sign. They span 29 kJ/mol, or 26% of ωB97M-V's.", "its_parts_kJ_per_mol": {"ωB97M-V electronic energy": 116.9, "spin–orbit shift": 0.2, "PBE0-D3(BJ) zero-point energy": -4.0, "heating to 298 K": -2.0}, "PBE0-D3(BJ)_entropy_at_298_K_J_per_mol_K": 141, "ωB97M-V_Gibbs_energy_at_1_bar_kJ_per_mol": {"298 K": 69, "500 K": 38, "700 K": 7}, "D3(BJ)_dispersion's_part_of_PBE0's_value_kJ_per_mol": 8.1}, "the_broken_bond_in_PBE0-D3(BJ)": {"ligand": "PF3", "distances_Å": {"Pd–P": 2.209}, "bond_order": 0.67, "relaxed_force_constant_N_per_m": 163, "ligand's_intrinsic_charge_e": 0.09, "ligand's_Bader_charge_e": 0.06, "electronic_energy_to_part_the_unrelaxed_fragments_kJ_per_mol": 142, "their_relaxation_afterwards_kJ_per_mol": {"the rest": -9, "the ligand": -1}}, "ceilings_on_the_rate": {"method": "A rough ceiling, as no path was searched: the equilibrium constant, times the rate at which the two products would rejoin if every collision of hard spheres 5 Å across did so, and at most kT/h. A barrier to rejoining, a change of spin or the need to line up makes the real rate lower, perhaps by powers of ten. It's the forward rate alone, in the high-pressure limit, so a small molecule at a reactor's pressure can be far slower, and a surface far faster. The rates aren't checked against measurements, and an error of 10 kJ/mol changes one 8-fold at 300 °C. The methods share their entropies, whose error can be tenfold too, and isn't in the spread.", "200 °C": {"log10_of_the_rate_per_s": {"ωB97M-V": 5.1, "PBE0-D3(BJ)": 3.3, "r²SCAN-D4": 1.9, "ωB97M(2)": 3.4, "CCSD(T)": 3.8}, "spread_across_methods_in_powers_of_ten": 3.2, "in_ωB97M-V": {"set_by": "the products' parting", "ΔH_kJ_per_mol": 108, "log10_of_the_prefactor_of_exp(−ΔH/RT)_per_s": 17.0}}, "300 °C": {"log10_of_the_rate_per_s": {"ωB97M-V": 7.3, "PBE0-D3(BJ)": 5.8, "r²SCAN-D4": 4.6, "ωB97M(2)": 5.9, "CCSD(T)": 6.2}, "spread_across_methods_in_powers_of_ten": 2.6, "in_ωB97M-V": {"set_by": "the products' parting", "ΔH_kJ_per_mol": 107, "log10_of_the_prefactor_of_exp(−ΔH/RT)_per_s": 17.0}}, "400 °C": {"log10_of_the_rate_per_s": {"ωB97M-V": 8.8, "PBE0-D3(BJ)": 7.5, "r²SCAN-D4": 6.6, "ωB97M(2)": 7.6, "CCSD(T)": 7.9}, "spread_across_methods_in_powers_of_ten": 2.2, "in_ωB97M-V": {"set_by": "the products' parting", "ΔH_kJ_per_mol": 105, "log10_of_the_prefactor_of_exp(−ΔH/RT)_per_s": 16.9}}}, "species": [{"species": "Pd(PF3)2", "name": "bis(trifluorophosphine)palladium", "formula": "F6P2Pd", "spin": "singlet", "starts_relaxed": {"by the learned potential": 16, "by DFT, until clearly higher": 1}, "in_PBE0-D3(BJ)": {"bonds_to_the_centre": [{"ligand": "PF3", "count": 2, "distances_Å": {"Pd–P": 2.209}, "bond_order": 0.67, "relaxed_force_constant_N_per_m": 163, "ligand's_intrinsic_charge_e": 0.09}], "angles_degrees": {"P–Pd–P": [145]}, "centre's_charge_e": {"intrinsic": -0.17, "Bader": -0.12}, "dipole_moment_D": 1.1, "highest_filled_level_eV": -7.28, "orbital_gap_eV": 5.36, "zero_point_energy_kJ_per_mol": 53.0, "entropy_at_298_K_J_per_mol_K": 457, "strongest_harmonic_infrared_bands_[cm⁻¹,km/mol]": [[251, 22], [487, 295], [859, 923], [882, 462], [920, 137]], "atoms_Å": "Pd 0.000 0.000 0.000; F 1.468 1.266 -2.671; P 1.255 1.423 -1.131; F 0.759 2.902 -1.136; F 2.739 1.699 -0.726; F -2.973 -1.202 0.821; P -1.829 -0.215 1.220; F -1.739 -0.577 2.738; F -2.700 1.071 1.360"}}, {"species": "Pd(PF3)", "name": "(trifluorophosphine)palladium", "formula": "F3PPd", "spin": "singlet", "spins_tried": ["singlet", "triplet"], "starts_relaxed": {"by the learned potential": 38, "by DFT, until clearly higher": 11}, "in_PBE0-D3(BJ)": {"bonds_to_the_centre": [{"ligand": "PF3", "count": 1, "distances_Å": {"Pd–P": 2.1}, "bond_order": 0.99, "relaxed_force_constant_N_per_m": 262, "ligand's_intrinsic_charge_e": 0.13}], "centre's_charge_e": {"intrinsic": -0.13, "Bader": -0.1}, "dipole_moment_D": 3.08, "highest_filled_level_eV": -6.57, "orbital_gap_eV": 4.64, "zero_point_energy_kJ_per_mol": 26.6, "entropy_at_298_K_J_per_mol_K": 325, "strongest_harmonic_infrared_bands_[cm⁻¹,km/mol]": [[278, 1], [356, 4], [526, 73], [862, 257], [888, 420]], "atoms_Å": "Pd 0.000 0.000 0.000; F -2.768 1.474 0.575; P -2.077 0.271 -0.154; F -3.054 -0.847 0.348; F -2.738 0.490 -1.559"}}, {"species": "PF3", "name": "phosphorus trifluoride", "formula": "F3P", "smiles": "FP(F)F", "spin": "singlet"}], "run_times": ["search over shapes, conformers and spins, with the learned potential OrbMol-v2, 3 runs (4 to 9 atoms): 13 to 49 s each on 4 vCPUs (AMD EPYC).", "PBE0-D3(BJ) relaxations and vibrations, in the DFT code (9 atoms): 332 s on 8 vCPUs (AMD EPYC).", "single points in four functionals, with PBE0's charges and bond orders, in the DFT code (9 atoms): 99 s on 8 vCPUs (AMD EPYC).", "PBE0-D3(BJ) relaxations and vibrations, in the DFT code, 2 runs (4 to 5 atoms): 23 to 1,082 s each on 4 vCPUs (AMD EPYC).", "single points in four functionals, with PBE0's charges and bond orders, in the DFT code, 2 runs (4 to 5 atoms): 13 to 216 s each on 4 vCPUs (AMD EPYC).", "PBE0 single points without and with spin–orbit coupling, in the DFT code, 3 runs (4 to 9 atoms): 4 to 21 s each on 4 vCPUs (AMD EPYC).", "CCSD(T) in a triple-zeta basis, and MP2 in a quadruple-zeta one, in the DFT code (9 atoms): 240 s on 16 vCPUs (AMD EPYC).", "CCSD(T) in a triple-zeta basis, and MP2 in a quadruple-zeta one, in the DFT code (5 atoms): 45 s on 8 vCPUs (AMD EPYC).", "CCSD(T) in a triple-zeta basis, and MP2 in a quadruple-zeta one, in the DFT code (4 atoms): 8 s on 4 vCPUs (AMD EPYC).", "PBE0-D3(BJ) single points of the two unrelaxed fragments, in the DFT code (5 atoms): 30 s on 4 vCPUs (AMD EPYC)."]}